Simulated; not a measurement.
{"formula": "Ba2YTaO6", "space_group": "I4/m", "property": "point defect", "of": {"defect": "N on O's site", "site": ["O", "4e", 0, 0, 0.2645]}, "method": {"name": "r²SCAN supercell at one k-point, searched from several starting structures in PBEsol, relaxed in VASP, given its energies by single points in our DFT code, corrected for its size, and set against HSE06's band edges", "program": "VASP 6.6.1 for the supercells' structures, with our DFT code for their energies, our DFT code for the band edges and the permittivity, and pydefect 0.10.1 for the correction", "known_error": "Twenty-four acceptors' levels were 0.26 eV from measured ones on average, and mostly too deep; formation energies were 0.5 eV off for Schottky and Frenkel pairs, nearly all in halides, and a like calculation of neutral oxygen vacancies was 0.8 eV off. All those tests but the oxygen vacancies' had VASP's energies for the supercells, and not our DFT code's. The cells weren't relaxed again in our DFT code, which would usually change the energies only slightly. A capture's relaxation and emission peak are more sensitive to that."}, "notes": ["Only the nearest neighbours are listed, so longer bonds may be left out. In such a compound of Ta, HSE06's gap may be too wide as well as too narrow, and the levels' depths err with it. The edges' error also passes into the formation energies of charged states, and of those with a shallow or localised carrier.", "The remaining notes are on the crystal's structure and ground state.", "In a wide-gap oxide of Ti, V, Nb, Ta, Mo or W, the gap in r²SCAN is typically 0 to 15% below the measured edge of absorption, by our tests."], "structure": {"cell": {"a": 5.965, "c": 8.48}, "sites": [["Ba", "4d", 0, 0.5, 0.25], ["Y", "2a", 0, 0, 0], ["Ta", "2b", 0, 0, 0.5], ["O", "4e", 0, 0, 0.2645], ["O", "8h", 0.2394, 0.29, 0]], "relaxed_in": "r²SCAN", "starting_structure": "a calculated one from the Materials Project"}, "values": {"host_band_gap_eV": 5.06, "stable_charges": null, "transition_levels": [{"charges": "+3/+2", "above_valence_band_eV": null, "below_conduction_band_eV": null}, {"charges": "+2/0", "above_valence_band_eV": null, "below_conduction_band_eV": null}, {"charges": "0/-1", "above_valence_band_eV": null, "below_conduction_band_eV": null}], "formation_energy_with_fermi_level_at_valence_band_top_eV": {"+3": null, "+2": null, "+1": null, "0": 2.0, "-1": 3.98}, "formation_energy_with_fermi_level_in_mid_gap_eV": 1.45, "growth_for_these_energies": {"favours_the_defect": "most", "chemical_potentials_from_elements_at_0_K_eV": {"N": -1.03, "O": -4.5}, "in_equilibrium_with": ["N₂ gas at 1000 K and 1 bar", "solid Y₂O₃ from the Materials Project", "solid Ba₂TaN₃ from the Materials Project"]}, "unpaired_electrons": {"+3": null, "+2": null, "0": 1, "-1": 0}, "capture_of_a_carrier": {"charge_before": 0, "captures": "electron", "zero_phonon_line_eV": 3.08, "relaxation_energy_eV": 1.31, "mean_phonon_energy_meV": 47, "huang_rhys_factor": null, "classical_barrier_to_nonradiative_capture_eV": null, "emission_peak_if_radiative_eV": 1.77, "emission_width_at_300_K_eV": 0.69}}, "ground_state": {"method": "r²SCAN", "program": "our DFT code", "energy_above_hull_meV_per_atom": 0, "magnetic_order": "none"}, "notes_on_the_results": {"notes": ["Charges from +3 to −1 were calculated, in a supercell of 60 atoms whose images lie 10.3 Å apart. There, at one mean-value k-point, away from Γ, VASP relaxed 17 defect structures with PBEsol, and then, with r²SCAN, the best at each charge that the defect held. A relaxation stops, often at its first step in the second functional, once it is predicted to gain under 4 meV more in the first or 8 meV in the second, and that gain is counted. One that runs out of steps may have up to 50 meV left. The size correction (after Kumagai and Oba) uses a static permittivity of 34 to 36 by axis. Of two sites it is on the one that is lowest at a charge of −1, by 0.03 eV in PBEsol. Its other charges were started only there, and on another site its levels may differ.", "Aligned by the mean electrostatic potential, HSE06's valence-band top lies 0.73 eV below r²SCAN's, and its conduction-band bottom 0.28 eV above r²SCAN's, whose gap is 4.05 eV with the supercell's settings. These values leave out spin–orbit coupling, which narrows the ground state's gap by 0.07 eV. Unless it is said below, a deep level stays put while those edges move, so its depth changes by that edge's shift.", "The formation energies and levels are from single points in our DFT code with r²SCAN, at the same k-point, on the structures that VASP relaxed: the perfect cell's and the defect's at charges of +3, +2, +1, 0 and −1. The elements' energies are our DFT code's too, as the chemical potentials are. The structures, the spins, the orbitals that decide which states count and the relaxation that follows a capture are VASP's. So are r²SCAN's own gap and band edges above.", "At a charge of −1, it has 1 Ta at 1.90 Å and 1 Y at 2.26 Å, where O had 1 Ta at 2.00 Å and 1 Y at 2.24 Å. At a charge of 0, with one unpaired electron and 68% of the atoms' spin on one N, it has 1 Ta at 2.05 Å and 1 Y at 2.31 Å, where O had 1 Ta at 2.00 Å and 1 Y at 2.24 Å. At a charge of +2, with one unpaired electron and 62% of the atoms' spin on one N, it has 1 O at 1.40 Å and 1 Ta at 2.11 Å, where O had 1 Ta at 2.00 Å and 1 Y at 2.24 Å (of which 1 Y is now 2.61 Å away), and lies 0.8 Å off the site, and one O atom has moved 0.8 Å towards the defect's site. At a charge of +3, it has 2 O at 1.47 to 1.51 Å and 1 Ta at 2.03 Å, where O had 1 Ta at 2.00 Å and 1 Y at 2.24 Å (of which 1 Y is now 2.92 Å away), and lies 1.0 Å off the site, and 2 O atoms have moved 0.7 to 0.8 Å towards the defect's site.", "At a charge of 0 the defect can capture an electron from the conduction-band bottom, which frees 3.08 eV. The atoms then move, by 3.2 amu^½ Å in mass-weighted distance, and give 1.31 eV to phonons, so the emission peaks at 1.77 eV. Of that relaxation, 0.40 eV is the correction for the cell's size, mostly for the ions' polarisation beyond it. The motion and its forces are only those within the cell. By the forces that set off that motion, the phonons' mean energy is 47 meV. That makes the band 0.59 eV wide at half its height in the cold, and 0.69 eV at 300 K. The classical barrier to capture and the Huang–Rhys factor are too sensitive to the small forces that were left on the initial structure to be given. Any error in HSE06's gap passes into these energies. Stiff modes rule the phonons' mean energy, so a Huang–Rhys factor made from it would be a lower bound. In our tests in GaN, this method's emission peaks were 0.15 to 0.9 eV too low.", "N₂ and O₂ are taken as no richer than at 1000 K and 1 bar, and all else is at 0 K. With the Fermi level near enough to the valence-band top, or less than 1.08 eV below the conduction-band bottom, its energy is below zero, so it would form until it had pushed the Fermi level back.", "With two or more holes, this defect may have a lower structure than the search found, since the atoms around it can then bond or move in more ways than were tried. So the values that this is likeliest to change aren't given, and the others are for the structures that were found."]}, "run_times": {"this_property": ["Our DFT code, HSE06 single point with band energies (10 atoms, 4×4×4 k-mesh, bands at 2 k-points): 33 s on 16 vCPUs (Intel Xeon).", "Our DFT code, r²SCAN single point with band energies (10 atoms, 5×5×5 k-mesh, bands at 4 k-points): 14 s on 4 vCPUs (Intel Xeon).", "Our DFT code, r²SCAN DFPT Γ-point phonons, permittivity and Born charges with their ground state (10 atoms, 4×4×4 k-mesh, further k-points of its own for the field's response): 20 s on 16 vCPUs (AMD EPYC).", "pydefect, finite-size charge corrections, 21 runs: 2 to 4 s each on 4 vCPUs (AMD EPYC), summing to 55 s.", "Our DFT code, r²SCAN single point, 6 runs (60 atoms, 1 k-point): from 21 s to 77 s (spin-polarised) on 4 vCPUs (Intel Xeon), summing to 5.0 min.", "Its runs, timed or not, include those on the perfect crystal, and any on an element, but not those behind its hull of competing phases."]}}